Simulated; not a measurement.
{"formula": "C23H16S", "space_group": "P-1", "property": "band gap", "method": {"name": "HSE06, without phonons or spin–orbit coupling, but for the values that name the coupling", "program": "dft", "known_error": ""}, "notes": ["Coordinates of k are in the reciprocal axes of the conventional cell."], "values": {"band_gap_eV": 3.04, "gap_type": "direct", "valence_top_at": "zone-boundary point k = (0, 0.5, −0.5)", "conduction_bottom_at": "zone-boundary point k = (0, 0.5, −0.5)", "least_direct_gap_eV": 3.04, "band_gap_with_spin_orbit_eV": 3.04}, "structure": {"cell": {"a": 6.245, "b": 10.609, "c": 12.742, "alpha": 108.92, "beta": 101.66, "gamma": 93.18}, "sites": [["C", "2i", 0.0151, 0.0686, 0.2928], ["C", "2i", 0.0354, 0.7254, 0.4117], ["C", "2i", 0.0564, 0.1271, 0.4108], ["C", "2i", 0.0882, 0.7914, 0.5375], ["C", "2i", 0.0873, 0.4027, 0.83], ["C", "2i", 0.1056, 0.6897, 0.2203], ["C", "2i", 0.1537, 0.3656, 0.6426], ["C", "2i", 0.1699, 0.7539, 0.342], ["C", "2i", 0.1714, 0.9099, 0.7772], ["C", "2i", 0.1763, 0.3289, 0.1702], ["C", "2i", 0.2138, 0.9702, 0.9046], ["C", "2i", 0.2169, 0.4313, 0.763], ["C", "2i", 0.2407, 0.7201, 0.1525], ["C", "2i", 0.2771, 0.7718, 0.6077], ["C", "2i", 0.2655, 0.3233, 0.077], ["C", "2i", 0.2874, 0.4073, 0.2803], ["C", "2i", 0.3173, 0.8298, 0.7255], ["C", "2i", 0.3674, 0.8448, 0.3887], ["C", "2i", 0.4204, 0.5212, 0.7978], ["C", "2i", 0.4323, 0.8074, 0.201], ["C", "2i", 0.4658, 0.3983, 0.0924], ["C", "2i", 0.4962, 0.8704, 0.3206], ["C", "2i", 0.4898, 0.4805, 0.2955], ["H", "2i", 0.0174, 0.273, 0.1575], ["H", "2i", 0.0733, 1.0175, 0.9305], ["H", "2i", 0.1306, 0.006, 0.2551], ["H", "2i", 0.1319, 0.4514, 0.9219], ["H", "2i", 0.2025, 0.1093, 0.4637], ["H", "2i", 0.1764, 0.2613, -0.0083], ["H", "2i", 0.1888, 0.6713, 0.0606], ["H", "2i", 0.2156, 0.412, 0.3519], ["H", "2i", 0.246, 0.8944, 0.9451], ["H", "2i", 0.3587, 0.0465, 0.9403], ["H", "2i", 0.3922, 0.7096, 0.5695], ["H", "2i", 0.3514, 0.0611, 0.6421], ["H", "2i", 0.4173, 0.8932, 0.4804], ["H", "2i", 0.4641, 0.8119, 0.7782], ["H", "2i", 0.4686, 0.604, 0.9807], ["H", "2i", 0.4634, 0.1722, 0.8515], ["S", "2i", 0.3425, 0.4153, 0.5746]], "relaxed_in": "r²SCAN+rVV10", "starting_structure": "a measured one from the Crystallography Open Database"}, "ground_state": {"method": "r²SCAN+rVV10", "program": "dft", "energy_above_hull_meV_per_atom": 141, "band_gap_eV": 2.44, "magnetic_order": "none"}, "notes_on_the_results": {"notes": ["The valence bands are as high at a point near k = (0.06, 0.33, −0.39), to within 0.01 eV.", "Spin–orbit coupling doesn't change the gap in r²SCAN on this structure, and so is taken not to change HSE06's.", "The remaining notes are on the crystal's structure and ground state.", "Its volume ends 7% smaller than in the measured structure from which it began. The calculation leaves out thermal and zero-point expansion."]}, "run_times": {"this_property": ["HSE06 single point with band energies (80 atoms, 12 k-points, bands at 7 k-points): 60 s on 32 vCPUs (Intel Xeon).", "r²SCAN single point, 2 runs (80 atoms): 15 s (16 k-points) and 37 s (54 k-points) on 16 vCPUs (Intel Xeon).", "r²SCAN single point with band energies, 4 runs (80 atoms, 16 k-points): from 10 s (bands at 15 k-points) to 85 s (bands at 68 k-points) on 16 vCPUs, summing to 2.7 min.", "r²SCAN+SOC single point with band energies (80 atoms, 16 k-points, with a search for the band edges over many further k-points): 78 s on 16 vCPUs (Intel Xeon).", "Together these used 1.8 vCPU-hours.", "Of these, the runs added for a study of the band edges with spin–orbit coupling (methods run: r²SCAN, r²SCAN+SOC) used 78 vCPU-minutes.", "A calculation may also rest on runs that weren't added for it."]}}